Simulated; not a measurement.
{"series": "Capture at the levels of Lu_Hf–Sr_Hf in monoclinic HfO₂", "what_changes": "the charge", "about": "These values are gathered from the members' own records, and the series may have further members that aren't given here. A pair of members is compared in the methods that have both. The methods disagree on it if two put it in opposite orders, each by more than any stated margin, and it's otherwise too close to tell if one is within that margin. Signs are counted likewise. A percentage is null where the mean size is within the margin. Agreement between methods doesn't show that they're right.", "quantities": [{"quantity": "the level above the valence band, in eV", "methods_and_checks": ["DFT, in supercells of 120 to 224 sites, with the screened hybrid HSE06, r²SCAN with 1/ε∞ of exact exchange (DD-r²SCAN), the middle-range hybrid HISS and plain r²SCAN. Each has its own band edges and its own curves, along the line between the two charges' minima. A small v is a vacancy. HSE06's levels passed their lab check, missing 55 measured ones, mostly in Si, Ge and GaN, by 0.13 eV on average (10% of the gap), while HISS's and r²SCAN's failed it. HSE06's differences within a host missed by 0.14 eV, nearly their own mean size, its only three in oxides were about 0.4 eV too shallow, and no gate oxide or silicon nitride was checked."], "members": [{"member": "(+2/+1)", "note": "+1 is never the stable charge. Its own record has further notes. It's outside the gap in r²SCAN. The search for starts, in HSE06 or r²SCAN, met a state well under its own lowest Lu_Hf–Sr_Hf(+1), at this charge or another, in which the host had rearranged further or another defect had formed. That state wasn't taken as a start.", "HSE06": 0.4, "DD-r²SCAN": 0.75, "HISS": 0.78, "r²SCAN": -0.2}, {"member": "(0/-1)", "note": "Its own record has further notes.", "HSE06": 0.9, "DD-r²SCAN": 1.29, "HISS": 1.37, "r²SCAN": 0.24}], "agreement": {"margin": 0.03, "all methods": {"on_each_pair's_order": {"disagree": 0}}, "DD-r²SCAN against HSE06": {"on_each_member's_sign": {"disagree": 0}, "on_each_pair's_order": {"disagree": 0}, "mean_difference": 0.37, "mean_absolute_difference_as_percent_of_the_mean_size": 56.9, "mean_absolute_difference_in_changes_between_members_as_percent_of_their_mean_size": 8.0}, "HISS against HSE06": {"on_each_member's_sign": {"disagree": 0}, "on_each_pair's_order": {"disagree": 0}, "mean_difference": 0.425, "mean_absolute_difference_as_percent_of_the_mean_size": 65.4, "mean_absolute_difference_in_changes_between_members_as_percent_of_their_mean_size": 18.0}, "r²SCAN against HSE06": {"on_each_pair's_order": {"disagree": 0}, "mean_difference": -0.63, "mean_absolute_difference_as_percent_of_the_mean_size": 96.9, "mean_absolute_difference_in_changes_between_members_as_percent_of_their_mean_size": 12.0}}}, {"quantity": "the mean of the two charges' relaxation energies, in eV", "methods_and_checks": ["DFT, in supercells of 120 to 224 sites, with the screened hybrid HSE06, r²SCAN with 1/ε∞ of exact exchange (DD-r²SCAN), the middle-range hybrid HISS and plain r²SCAN. Each has its own band edges and its own curves, along the line between the two charges' minima. A small v is a vacancy. These missed their lab check: 20 in HSE06, mostly in GaN, were too large by 0.17 eV on average (53% of their mean), as an offset and not a factor, though changes within a host were good to 28%."], "members": [{"member": "(+2/+1)", "note": "+1 is never the stable charge. Its own record has further notes. HSE06's, DD-r²SCAN's, HISS's and r²SCAN's rest on an extended curve.", "HSE06": 1.17, "DD-r²SCAN": 1.28, "HISS": 1.45, "r²SCAN": 0.58}, {"member": "(0/-1)", "note": "Its own record has further notes. HSE06's, DD-r²SCAN's and r²SCAN's rest on an extended curve.", "HSE06": 1.29, "DD-r²SCAN": 1.38, "HISS": 1.5, "r²SCAN": 0.86}], "agreement": {"margin": 0.03, "all methods": {"on_each_member's_sign": {"disagree": 0}, "on_each_pair's_order": {"disagree": 0}}, "DD-r²SCAN against HSE06": {"on_each_member's_sign": {"disagree": 0}, "on_each_pair's_order": {"disagree": 0}, "mean_difference": 0.1, "mean_absolute_difference_as_percent_of_the_mean_size": 8.1, "mean_absolute_difference_in_changes_between_members_as_percent_of_their_mean_size": 16.7}, "HISS against HSE06": {"on_each_member's_sign": {"disagree": 0}, "on_each_pair's_order": {"disagree": 0}, "mean_difference": 0.245, "mean_absolute_difference_as_percent_of_the_mean_size": 19.9, "mean_absolute_difference_in_changes_between_members_as_percent_of_their_mean_size": 58.3}, "r²SCAN against HSE06": {"on_each_member's_sign": {"disagree": 0}, "on_each_pair's_order": {"disagree": 0}, "mean_difference": -0.51, "mean_absolute_difference_as_percent_of_the_mean_size": 41.5, "mean_absolute_difference_in_changes_between_members_as_percent_of_their_mean_size": 133.3}}}, {"quantity": "the classical barrier to capturing a hole, in eV, where the level is in the gap and the curves give one under 2.5", "methods_and_checks": ["DFT, in supercells of 120 to 224 sites, with the screened hybrid HSE06, r²SCAN with 1/ε∞ of exact exchange (DD-r²SCAN), the middle-range hybrid HISS and plain r²SCAN. Each has its own band edges and its own curves, along the line between the two charges' minima. A small v is a vacancy. These missed their lab check: half of 16 in HSE06 were 0.12 to 2.3 eV where the measured activation energy is under 0.09, so a high one doesn't show that the real capture is slow."], "members": [{"member": "(+2/+1)", "note": "+1 is never the stable charge. Its own record has further notes. DD-r²SCAN's and HISS's rest on an extended curve.", "DD-r²SCAN": 0.04, "HISS": 0.07}, {"member": "(0/-1)", "note": "Its own record has further notes. HSE06's, DD-r²SCAN's and r²SCAN's rest on an extended curve.", "HSE06": 0.02, "DD-r²SCAN": 0.0, "HISS": 0.0, "r²SCAN": 0.08}]}]}